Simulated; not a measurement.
{"formula": "AgIn12Ga6", "space_group": "R-3", "property": "relaxed structure and formation energy", "method": {"name": "r²SCAN", "program": "dft", "known_error": "On alloys and other crystals with few anions or none in our tests, it missed measured formation enthalpies by 0.05 eV per atom and volumes by 1.5% on average. Its competing phases and elements may have used any of our builds. Put on one zero, their energies agreed within 0.13 meV per atom in nine of ten, but about one magnetic run in fifty ended in another state."}, "notes": ["DFT took every step of the relaxation. No distortion of lower symmetry was looked for, except any that an order of spins or orbitals brings, so the crystal may be unstable against one.", "The hull is built from a list of measured and predicted phases of these elements, in the same method. Most of those were relaxed by a learned potential and then loosely by DFT, which in a few left the potential's cell as it was.", "In our tests the cohesive energies of 22 transition metals missed by 0.4 eV per atom on average, and a compound carries its elements' errors in proportion.", "The states at the Fermi level are averaged over about 0.1 eV.", "A label such as In1 counts that element's sites, in the structure's order.", "The formation energy is relative to fcc Ag, tetragonal In and α-Ga.", "Our list of phases has no other structure of this formula, so none was compared."], "caution": "Some of these results are doubtful; see the notes after them.", "values": {"formation_energy_eV_per_atom": 0.06, "energy_above_hull_meV_per_atom": 80, "cohesive_energy_eV_per_atom": 2.5, "band_gap_eV": 0.0, "states_at_fermi_level_per_eV_per_atom": 0.39, "unenhanced_sommerfeld_coefficient_mJ_per_K2_per_mol_of_atoms": 0.92, "density_g_per_cm3": 6.76, "volume_Å3_per_atom": 24.6, "magnetic_order": "none", "dimensions_of_bonding": 3, "is_polar": false, "nearest_neighbours_Å": {"Ga–Ga": 2.7, "In–Ga": 2.9, "Ag–In": 2.91}, "neighbours": {"Ag": "6 In at 2.91 Å", "In1": "1 Ag at 2.91 Å, 2 Ga at 2.96 and 3.03 Å and 6 In at 3.06 to 3.53 Å", "In2": "4 Ga at 2.90 to 3.23 Å and 5 In at 3.06 to 3.33 Å", "Ga": "2 Ga at 2.70 Å and 6 In at 2.90 to 3.23 Å"}, "lowest_mixture_of_other_formulas": [{"formula": "In", "space_group": "Cmce", "share_of_atoms": 0.491, "formation_energy_eV_per_atom": -0.019, "lies_below_the_elements_reference": true, "structure_is_by_analogy": true}, {"formula": "Ga", "share_of_atoms": 0.298}, {"formula": "Ag3In8Ga", "space_group": "Pm-3m", "share_of_atoms": 0.21, "formation_energy_eV_per_atom": -0.05, "structure_is_from": "Alexandria"}], "energy_above_that_mixture_meV_per_atom": 80, "lower_form_from_a_second_start": {"space_group": "R-3", "cell": {"a": 11.663, "c": 11.73}, "sites": [["Ag", "3a", 0, 0, 0], ["In", "18f", 0.0784, 0.4747, 0.5886], ["In", "18f", 0.1149, 0.9365, 0.2839], ["Ga", "18f", 0.11, 0.252, 0.5295]]}}, "structure": {"cell": {"a": 11.62, "c": 11.994}, "sites": [["Ag", "3a", 0, 0, 0], ["In", "18f", 0.0675, 0.4536, 0.6117], ["In", "18f", 0.0021, 0.8434, 0.2931], ["Ga", "18f", 0.0285, 0.2331, 0.4634]], "relaxed_in": "r²SCAN", "before_relaxation": {"source": "a calculated one from the Alexandria database", "space_group": "R-3", "cell": {"a": 12.093, "c": 11.067}, "sites": [["Ag", "3a", 0, 0, 0], ["In", "18f", 0.0443, 0.4803, 0.6266], ["In", "18f", 0.0844, 0.906, 0.2556], ["Ga", "18f", 0.0169, 0.2379, 0.5083]]}}, "notes_on_the_results": {"notes": ["The crystal's relaxation moved far from the starting structure.", "Started from a learned potential's guess instead, DFT relaxes the crystal into another form, with space group R-3 and 24.24 Å³ per atom, which is 13 meV per atom lower, and which the energy above the hull doesn't count.", "Neighbours in that form: Ag has 6 In at 2.83 Å. In1 has 1 Ag at 2.83 Å, 2 Ga at 2.88 and 3.14 Å and 6 In at 3.02 to 3.54 Å. In2 has 4 Ga (2 at 2.98, 1 at 3.04 and 1 at 3.28 Å) and 6 In at 3.09 to 3.54 Å. Ga has 2 Ga at 2.64 Å and 6 In at 2.88 to 3.28 Å.", "The other values and the later notes are of the crystal, and not of that form.", "No moments survive from a start with parallel spins."]}, "run_times": {"relaxation_and_ground_state": ["The learned potential PET-MAD, first guess at the structure, which DFT may not use (19 atoms): 12 s on 4 vCPUs (AMD EPYC).", "r²SCAN single point, 4 runs (19 atoms): from 25 s (81 k-points, light settings) to 31 s (3×3×3 k-mesh, spin-polarised) on 4 vCPUs (Intel Xeon), summing to 1.9 min.", "r²SCAN single point, 13 runs: from 6 s (19 atoms, 81 k-points, spin-polarised, light settings) to 66 s (38 atoms, 54 k-points, spin-polarised, light settings) on 16 vCPUs, summing to 4.7 min.", "r²SCAN relaxation, 5 runs (19 atoms): from 11 s (54 k-points, 2 steps) to 44 s (100 k-points, 5 steps) on 16 vCPUs, summing to 1.9 min.", "r²SCAN single point with band energies (19 atoms, 5×5×5 k-mesh, bands at 108 k-points): 38 s on 16 vCPUs (Intel Xeon).", "Together these used 2.1 vCPU-hours."]}}